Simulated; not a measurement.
{"material": "amorphous Si₆₅Ge₂₆P₉ oxide", "family": "silicate glasses and oxynitrides", "design": {"base": "Si", "second": "Ge", "second_percent": 26, "third": "P", "third_percent": 9, "fourth": null, "fourth_percent": 0, "nitrogen": 0}, "nominal_atomic_percent": {"Ge": 8.54, "O": 67.16, "P": 2.96, "Si": 21.35}, "method": "One cell of this glass, which learned potentials quenched from the melt and DFT then relaxed. One cell's values scatter about the glass's. Springs kept the hot anions from pairing. So fast a quench leaves more disorder than a real glass has, and the composition may really crystallise or unmix. VASP then calculated the cells in r²SCAN+rVV10 at one k-point, without spin. A cell counts as relaxed if no force is over 0.15 eV/Å. A learned potential proposes how the ions follow a strain or a field, and directions in which it slides are pinned. That can leave one cell's modulus a fifth too high. The moduli are Voigt's averages, an upper bound. Neighbours are counted within 1.32 times the cation's usual distance to its three nearest anions, and their means are over the cations. The mean bond length averages each kind of bond's median. The formation energy is from the elements' crystals and molecules, whose runs had their own cutoff and k-meshes, with no correction. The electrons' responses are plain r²SCAN's. The spectrum is of independent electrons on a finer mesh, with the empty bands raised by HSE06's shift. Tauc's line is fitted where α is 30,000 to 100,000 per cm, and no gap is given where it ends well below the cells' lowest transitions. The index is at 633 nm, from ε∞ in a finite field, with that spectrum's dispersion.", "check_against_measurements": {"summary": "Against measurements on dense films and bulk glasses of oxides and oxynitrides, this method's mean error, and its root-mean-square error in a change, were: density 1% low and 5% (45 cases); Young's modulus 18% low and 21% (29 cases); index 1% high and 3% (34 cases); dielectric constant κ 3% low and 37% (76 cases); Tauc gap 13% low and 23% (31 cases, and 1 with no value). Over amorphous materials of all sorts, they were 1% high and 2% for 50 bond lengths, and 1% high and 13% for 53 coordination numbers. No formation energy or thermal conductivity was compared.", "properties": {"density": {"bar": "met", "least_change_taken_as_resolved": "12%"}, "Young's modulus": {"bar": "missed, with an error in a change of 21% (23% among films), against a bar of 11% and 64% for predicting no change", "least_change_taken_as_resolved": "26%"}, "refractive index": {"bar": "missed, with an error in a change of 4.1% among films, against a bar of 3.5% and 19% for predicting no change", "least_change_taken_as_resolved": "7%"}, "dielectric constant κ": {"bar": "missed, with an error in a change of 37% (45% among films), against a bar of 15% and 90% for predicting no change", "least_change_taken_as_resolved": "57%"}, "Tauc gap": {"bar": "missed, with an error in a change of 23%, against a bar of 9% and 39% for predicting no change", "least_change_taken_as_resolved": "26%"}, "mean bond length": {"bar": "missed, with an error in a change of 2.7% among films, against a bar of 2% and 22% for predicting no change", "least_change_taken_as_resolved": "4%"}, "mean coordination number": {"bar": "missed, with an error in a change of 13% (15% among films), against a bar of 10% and 69% for predicting no change", "least_change_taken_as_resolved": "17%"}}}, "atoms_in_the_cell": {"Ge": 8, "O": 68, "P": 4, "Si": 21}, "density_g_per_cm3": 2.487, "youngs_modulus_gpa": 61.671, "mean_coordination": 4.0, "mean_bond_length_angstrom": 1.647, "formation_energy_ev_per_atom": -2.562, "static_dielectric_constant": 4.097, "refractive_index": 1.479, "tauc_gap_ev": 6.117, "bulk_modulus_gpa": 42.053, "shear_modulus_gpa": 24.558, "electronic_dielectric_constant": 2.162, "hse06_gap_between_levels_at_gamma_ev": 5.949, "failures": [], "structure_from_the_learned_potential": {"cubic_cell_side_angstrom": 11.697, "positions_angstrom": {"Ge": [[8.629, 11.438, 10.112], [4.556, 2.031, 8.992], [4.452, 6.249, 4.332], [7.094, 8.914, 7.055], [11.208, 1.861, 3.833], [4.948, 9.867, 7.989], [8.928, 3.771, 2.807], [10.453, 5.868, 1.126]], "O": [[10.917, 9.738, 8.087], [10.216, 3.312, 3.924], [3.667, 9.888, 6.847], [4.383, 1.731, 1.048], [0.528, 2.386, 9.661], [1.764, 11.627, 3.803], [5.404, 3.428, 8.349], [7.459, 1.989, 7.77], [5.598, 1.17, 10.063], [2.014, 8.774, 5.075], [1.657, 2.886, 0.278], [8.332, 6.005, 4.749], [1.316, 6.823, 3.304], [4.661, 7.989, 4.381], [5.756, 8.247, 7.993], [7.348, 8.279, 5.492], [1.487, 11.148, 6.272], [1.89, 4.217, 2.691], [7.73, 0.077, 4.654], [6.234, 9.938, 3.591], [3.938, 11.165, 2.171], [5.59, 11.248, 0.377], [2.348, 9.059, 2.493], [2.929, 5.537, 4.9], [5.098, 0.121, 5.028], [8.699, 2.609, 1.54], [9.89, 9.979, 1.77], [6.379, 10.535, 7.134], [2.942, 1.427, 5.554], [7.385, 4.211, 6.493], [9.838, 10.459, 10.885], [11.261, 4.862, 9.306], [9.95, 2.819, 8.362], [11.652, 9.081, 3.517], [0.553, 1.618, 5.268], [10.391, 0.777, 0.753], [1.108, 6.088, 10.972], [1.102, 9.693, 9.929], [8.675, 8.979, 7.805], [10.807, 7.472, 1.647], [9.454, 1.346, 6.221], [4.589, 10.449, 9.597], [10.092, 3.062, 11.0], [7.109, 10.613, 10.027], [9.039, 5.345, 2.018], [11.483, 7.385, 9.223], [4.355, 0.89, 7.629], [0.421, 2.094, 2.383], [0.43, 10.53, 0.577], [3.106, 2.545, 9.753], [9.64, 10.444, 5.994], [10.205, 0.424, 3.914], [9.245, 0.261, 8.581], [11.457, 4.469, 1.316], [2.938, 9.892, 0.105], [3.853, 5.982, 2.671], [10.484, 8.061, 6.215], [4.81, 8.734, 1.753], [10.25, 6.188, 11.084], [1.902, 0.431, 10.782], [7.5, 3.746, 3.806], [1.503, 8.705, 7.591], [5.752, 5.385, 5.006], [5.489, 2.493, 5.934], [6.815, 7.452, 3.069], [9.198, 8.284, 3.612], [8.26, 1.179, 11.057], [6.082, 0.631, 2.607]], "P": [[1.707, 0.545, 5.125], [9.977, 9.223, 6.935], [11.567, 6.137, 10.194], [4.948, 0.477, 1.515]], "Si": [[7.253, 4.824, 4.995], [1.415, 8.428, 3.623], [2.381, 5.598, 3.324], [1.819, 2.045, 10.599], [9.246, 0.121, 5.187], [6.291, 11.474, 4.004], [2.145, 9.612, 6.423], [5.7, 11.311, 10.445], [1.613, 10.581, 11.177], [6.439, 3.075, 7.137], [3.494, 9.681, 1.605], [9.376, 1.943, 0.249], [0.967, 3.429, 1.63], [5.603, 8.532, 3.152], [4.491, 1.216, 6.032], [10.889, 3.278, 9.592], [9.034, 1.637, 7.753], [10.557, 10.867, 0.601], [7.976, 7.494, 4.232], [10.381, 8.691, 2.626], [0.422, 8.838, 8.766]]}}, "structure_relaxed_by_dft": {"cubic_cell_side_angstrom": 11.675, "positions_angstrom": {"Ge": [[8.62, 11.409, 10.087], [4.554, 2.033, 8.978], [4.444, 6.246, 4.332], [7.08, 8.887, 7.053], [11.192, 1.848, 3.824], [4.937, 9.859, 7.977], [8.908, 3.77, 2.804], [10.429, 5.871, 1.127]], "O": [[10.9, 9.724, 8.061], [10.195, 3.298, 3.922], [3.663, 9.891, 6.823], [4.348, 1.716, 1.03], [0.516, 2.37, 9.631], [1.757, 11.607, 3.794], [5.402, 3.429, 8.335], [7.442, 1.96, 7.746], [5.591, 1.169, 10.053], [2.015, 8.746, 5.064], [1.642, 2.891, 0.264], [8.334, 5.99, 4.75], [1.302, 6.804, 3.295], [4.656, 7.988, 4.37], [5.726, 8.226, 7.979], [7.33, 8.266, 5.481], [1.471, 11.123, 6.258], [1.889, 4.206, 2.685], [7.718, 0.09, 4.634], [6.247, 9.92, 3.558], [3.935, 11.135, 2.172], [5.587, 11.227, 0.389], [2.35, 9.03, 2.487], [2.92, 5.533, 4.899], [5.088, 0.092, 5.021], [8.672, 2.604, 1.539], [9.858, 9.985, 1.775], [6.38, 10.523, 7.133], [2.938, 1.405, 5.552], [7.379, 4.201, 6.491], [9.833, 10.433, 10.861], [11.248, 4.86, 9.296], [9.922, 2.819, 8.341], [11.63, 9.078, 3.511], [0.557, 1.619, 5.266], [10.374, 0.787, 0.741], [1.083, 6.09, 10.983], [1.089, 9.678, 9.915], [8.667, 8.944, 7.796], [10.786, 7.483, 1.63], [9.454, 1.339, 6.201], [4.572, 10.432, 9.59], [10.07, 3.072, 10.98], [7.097, 10.583, 10.013], [9.015, 5.351, 2.024], [11.463, 7.37, 9.209], [4.359, 0.875, 7.624], [0.425, 2.084, 2.373], [0.437, 10.512, 0.59], [3.097, 2.545, 9.725], [9.598, 10.415, 5.986], [10.201, 0.399, 3.898], [9.241, 0.247, 8.555], [11.42, 4.46, 1.326], [2.941, 9.873, 0.097], [3.851, 5.974, 2.667], [10.473, 8.049, 6.195], [4.811, 8.709, 1.737], [10.213, 6.186, 11.058], [1.901, 0.43, 10.755], [7.476, 3.737, 3.806], [1.51, 8.684, 7.582], [5.748, 5.397, 5.019], [5.479, 2.479, 5.919], [6.808, 7.421, 3.063], [9.179, 8.282, 3.609], [8.242, 1.179, 11.02], [6.056, 0.65, 2.602]], "P": [[1.7, 0.54, 5.118], [9.957, 9.201, 6.919], [11.534, 6.131, 10.186], [4.929, 0.477, 1.512]], "Si": [[7.245, 4.817, 4.996], [1.408, 8.409, 3.613], [2.378, 5.588, 3.319], [1.81, 2.044, 10.571], [9.233, 0.114, 5.17], [6.282, 11.453, 3.987], [2.141, 9.591, 6.407], [5.691, 11.285, 10.435], [1.612, 10.564, 11.16], [6.432, 3.059, 7.124], [3.493, 9.653, 1.597], [9.35, 1.949, 0.243], [0.961, 3.424, 1.624], [5.605, 8.514, 3.137], [4.488, 1.195, 6.022], [10.862, 3.277, 9.57], [9.022, 1.625, 7.73], [10.542, 10.856, 0.604], [7.969, 7.475, 4.227], [10.356, 8.693, 2.621], [0.42, 8.821, 8.748]]}}, "run_times": ["melt and quench on the learned potential PET-MAD-S 1.6 (with VASP's single points, to correct its pressure), 6 runs (97 to 101 atoms): 6,385 to 9,418 s each on 4 vCPUs (AMD EPYC).", "r²SCAN+rVV10 relaxation in VASP, 6 runs (97 to 101 atoms): 367 to 2,192 s each on 16 vCPUs (AMD EPYC, Intel Xeon).", "r²SCAN response to a field in VASP, 4 runs (97 to 101 atoms): 1,136 to 2,696 s each on 16 vCPUs (AMD EPYC, Intel Xeon).", "r²SCAN response to a field in VASP (again, by damped steps, as the Born charges had missed their sum rule), 2 runs (97 to 100 atoms): 1,419 to 2,078 s each on 16 vCPUs (AMD EPYC, Intel Xeon).", "r²SCAN+rVV10 force constants in VASP, 4 runs (97 to 101 atoms): 908 to 1,862 s each on 16 vCPUs (AMD EPYC, Intel Xeon).", "r²SCAN+rVV10 elastic constants in VASP, 6 runs (97 to 101 atoms): 1,171 to 2,828 s each on 16 vCPUs (AMD EPYC).", "HSE06 levels in VASP, 4 runs (97 to 101 atoms): 108 to 306 s each on 16 vCPUs (AMD EPYC).", "r²SCAN optical spectrum in VASP, 4 runs (97 to 101 atoms): 426 to 684 s each on 16 vCPUs (AMD EPYC)."]}